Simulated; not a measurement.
{"formula": "ZrCo", "space_group": "Pm-3m", "property": "surface energy and work function", "of": {"face": "(1 1 1)", "terminations": ["Zr, with Co at 0.93 Å beneath it as cut", "Co, with Zr at 0.93 Å beneath it as cut"]}, "method": {"name": "r²SCAN on a slab", "program": "dft", "known_error": "In our r²SCAN tests on four faces of Fe and Ni, work functions were 0.25 to 1.0 eV too low, and Fe's mean surface energy matched measurement; other magnets' are untested."}, "notes": ["Those differ slightly, which adds to the error of any difference between the runs, and can by itself fail a check.", "The slab was started in the crystal's magnetic order, and no other was tried at the face.", "The surface stress is rough: in our test on one face of a metal, it went from 0.8 to 1.9 N/m with the mesh and the thickness.", "The moments are sizes, for each element's outermost atoms, however deep those lie. Each is within a sphere whose radius is about 0.4 of its atom's shortest bond, so a change in that bond at the face changes the value by that alone.", "The cut breaks 33.6 Zr–Co (2.78 Å), 16.8 Co–Co (3.21 Å) and 16.8 Zr–Zr (3.21 Å) bonds per nm², for the two new faces together.", "The slab's two sides differ, so its energy and stress are their means, and any pair of numbers is in the order of the terminations.", "The slab is bare and stoichiometric. A learned potential (PET-OMat) chose its cut and starting positions, from which r²SCAN relaxed it, with its middle held. A reconstruction may have been missed, and no other thickness was tried.", "The remaining notes are on the crystal's structure and ground state.", "r²SCAN can give a metal moments that are too large, or that the real one lacks, and can choose the wrong order."], "values": {"mean_surface_energy_J_per_m2": 2.29, "work_function_eV": [2.78, 3.72], "mean_tensile_surface_stress_averaged_over_directions_N_per_m": 2.2, "outer_atoms_move_out_from_slab_middle_A": [{"Zr": -0.11}, {"Co": -0.34}], "moment_within_spheres_of_topmost_atoms_μB": [{"Co": 1.32}, {"Co": 1.48}], "their_moment_within_spheres_in_the_crystal_μB": [{"Co": 1.5}, {"Co": 1.5}]}, "structure": {"cell": {"a": 3.209}, "sites": [["Zr", "1a", 0, 0, 0], ["Co", "1b", 0.5, 0.5, 0.5]], "relaxed_in": "r²SCAN", "starting_structure": "a measured one from the Crystallography Open Database", "slab": {"atoms": 14, "thickness_A": 13.0, "surface_cell": {"a": 4.54, "b": 4.54, "gamma": 60.0}}}, "ground_state": {"method": "r²SCAN", "program": "dft", "energy_above_hull_meV_per_atom": 0, "magnetic_order": "ferromagnetic"}, "notes_on_the_results": {"notes": ["Another cut of this face gives 2.33 J/m².", "Another cut of this face gives 2.32 J/m²."]}, "run_times": {"this_property": ["The learned potential PET-OMat, first guess at the structure, which DFT may not use (2 atoms): 8 s on 4 vCPUs (AMD EPYC).", "The learned potential PET-OMat, screening and relaxations of candidate slabs, 3 runs (at most 96 atoms): from 17 s (1 face) to 35 s (7 faces) on 16 vCPUs, summing to 72 s.", "r²SCAN relaxation in a fixed cell (14 atoms, 96 k-points, spin-polarised, cell with vacuum, 5 steps): 4 s on one H100 GPU.", "r²SCAN relaxation in a fixed cell, 4 runs (spin-polarised, cell with vacuum): from 25 s (10 atoms, 144 k-points, 4 steps) to 89 s (28 atoms, 40 k-points, 5 steps) on 16 vCPUs (AMD EPYC), summing to 3.9 min.", "r²SCAN single point, 6 runs (spin-polarised): from 23 s (2 atoms, 6,069 k-points) to 3.6 min (14 atoms, 204 k-points, cell with vacuum) on 4 vCPUs, summing to 10 min.", "r²SCAN single point, 5 runs (spin-polarised, cell with vacuum): from 26 s (14 atoms, 144 k-points) to 1.9 min (28 atoms, 84 k-points) on 16 vCPUs (AMD EPYC), summing to 5.2 min.", "r²SCAN relaxation in a fixed cell, with its SCF unconverged (28 atoms, 40 k-points, spin-polarised, cell with vacuum): 11 min on 16 vCPUs (AMD EPYC).", "r²SCAN relaxation in a fixed cell (28 atoms, 40 k-points, spin-polarised, cell with vacuum, 5 steps): 33 min on 32 vCPUs (AMD EPYC).", "Together these used 24 vCPU-hours and 4 s of an H100.", "These runs were for 6 cuts of its faces together."]}}